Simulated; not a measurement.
{"formula": "Pd12Ag6Se", "space_group": "R-3", "property": "electric field gradients and quadrupole couplings", "method": {"name": "r²SCAN", "program": "dft", "known_error": "In our tests on 74 crystals, 83 quadrupole couplings of various elements lay typically 10% from the measured ones, and within 25% four times in five, though small ones can be far off."}, "notes": ["The gradients are for atoms at rest. Vzz is the tensor's principal value of largest size. A site's number counts its element's sites in the structure's order."], "caution": "Some of these results are doubtful; see the notes after them.", "values": {"sites": {"Pd1": {"Vzz_1e21_V_per_m2": null}, "Pd2": {"Vzz_1e21_V_per_m2": null}, "Ag": {"Vzz_1e21_V_per_m2": 0.86, "asymmetry": 0.82, "Vzz_axis": "at 71° to its shortest bond (to Pd)"}, "Se": {"Vzz_1e21_V_per_m2": 4.57, "asymmetry": 0.0}}}, "structure": {"cell": {"a": 12.255, "c": 6.887}, "sites": [["Pd", "18f", 0.0189, 0.1405, 0.6676], ["Pd", "18f", 0.0721, 0.5616, 0.6646], ["Ag", "18f", 0.0348, 0.28, 0.3369], ["Se", "3a", 0, 0, 0]], "relaxed_in": "r²SCAN", "starting_structure": "a calculated one from the Alexandria database"}, "ground_state": {"method": "r²SCAN", "program": "dft", "energy_above_hull_meV_per_atom": 47, "magnetic_order": "none", "kind_of_order_is_decided_in_this_method": false}, "notes_on_the_results": {"notes": ["In 10²¹ V/m², Vzz comes out as +2.7 (asymmetry 0.62) at Pd1 and +2.7 (asymmetry 0.88) at Pd2. That isn't given as a value, since it's what is left of large parts that cancel, on which our codes have disagreed.", "By Löwdin's projections, Ag's d orbitals hold 9.84 electrons, and dxy + dx²−y² − (dxz + dyz)/2 − dz² is 0.00, with z along the axis of Vzz. These counts move charge from anions to cations, so they compare only between sites with like neighbours, and to about 0.03 electron. A positive imbalance makes Vzz more positive, but uneven p orbitals, which aren't counted, often outweigh it.", "At Se, a coarser mesh of k-points may change the gradient by up to a quarter, or by 0.04 × 10²¹ V/m² where it is small.", "Where the asymmetry is near 1, Vzz's sign and axis say little.", "The remaining notes are on the crystal's structure and ground state.", "The magnetic order is undecided, since the lowest states are too close to rank with confidence."]}, "run_times": {"this_property": ["r²SCAN single point with electric field gradients, 2 runs (19 atoms): 29 s (7×7×7 k-mesh) and 48 s (756 k-points) on 16 vCPUs (Intel Xeon).", "r²SCAN single point (19 atoms, 7×7×7 k-mesh): 32 s on 16 vCPUs (Intel Xeon).", "Together these used 29 vCPU-minutes."]}}